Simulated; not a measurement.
{"formula": "Na3LiZr2S6", "space_group": "C2/m", "property": "spin–orbit splittings at the band edges", "method": {"name": "r²SCAN with spin–orbit coupling", "program": "dft", "known_error": "In our tests on 11 semiconductors with no atom heavier than tellurium, r²SCAN's split-off energies were typically 5% under the measured ones (in Carrier and Wei, arXiv:cond-mat/0403409), while its gaps are usually too narrow, and its spin splittings have had only one test against measurement (Sakano et al., arXiv:1205.3005)."}, "notes": ["The bands, and so the gap, were made self-consistent with spin–orbit coupling, with no atom moved.", "The crystal has an inversion, which with time reversal keeps every level twofold, so no band's spins are split.", "Coordinates of k are in the reciprocal axes of the conventional cell.", "The remaining notes are on the crystal's structure and ground state.", "The gap in r²SCAN is typically 20 to 30% too narrow, by our tests."], "values": {"r²SCAN_gap_without_the_coupling_eV": 2.01, "r²SCAN_gap_with_the_coupling_eV": 1.98, "valence_top_at": "Γ", "conduction_bottom_at": "zone-boundary point k = (0, 1, 0)", "valence_spin_splitting_meV": 0, "valence_spin_splitting_coefficient_α_eV_Å": 0, "conduction_spin_splitting_meV": 0, "conduction_spin_splitting_coefficient_α_eV_Å": 0}, "structure": {"cell": {"a": 6.552, "b": 11.348, "c": 6.906, "beta": 108.48}, "sites": [["Na", "2a", 0, 0, 0], ["Na", "4g", 0, 0.3388, 0], ["Li", "2d", 0, 0.5, 0.5], ["Zr", "4h", 0, 0.1676, 0.5], ["S", "4i", 0.2254, 0, 0.7195], ["S", "8j", 0.2478, 0.3259, 0.72]], "relaxed_in": "r²SCAN", "starting_structure": "a calculated one from the Alexandria database"}, "ground_state": {"method": "r²SCAN", "program": "dft", "energy_above_hull_meV_per_atom": 0, "magnetic_order": "none"}, "notes_on_the_results": {"notes": ["Without the coupling, neither edge is a threefold level that lies clear of the other bands, so no split-off energy is given."]}, "run_times": {"this_property": ["r²SCAN+SOC single point with band energies (12 atoms, 36 k-points, with a search for the band edges over many further k-points): 9 s on 16 vCPUs (Intel Xeon)."]}}